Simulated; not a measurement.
{"formula": "Ca2Ni3RhGa4", "space_group": "P-4m2", "property": "relaxed structure and formation energy", "method": {"name": "r²SCAN", "program": "dft", "known_error": "On alloys and other crystals with few anions or none in our tests, it missed measured formation enthalpies by 0.05 eV per atom and volumes by 1.5% on average. Its competing phases and elements may have used any of our builds. Put on one zero, their energies agreed within 0.13 meV per atom in nine of ten, but about one magnetic run in fifty ended in another state."}, "notes": ["A learned potential took the relaxation's first steps, and DFT finished it. No distortion of lower symmetry was looked for, except any that an order of spins or orbitals brings, so the crystal may be unstable against one.", "The hull is built from a list of measured and predicted phases of these elements, in the same method. Most of those were relaxed by a learned potential and then loosely by DFT, which in a few left the potential's cell as it was.", "In our tests the cohesive energies of 22 transition metals missed by 0.4 eV per atom on average, and a compound carries its elements' errors in proportion.", "The states at the Fermi level are averaged over about 0.1 eV.", "A label such as Ni1 counts that element's sites, in the structure's order.", "The formation energy is relative to fcc Ca, ferromagnetic fcc Ni, fcc Rh and α-Ga.", "Our list of phases has no other structure of this formula, so none was compared."], "structure": {"cell": {"a": 4.138, "c": 9.772}, "sites": [["Ca", "2g", 0, 0.5, 0.2478], ["Ni", "1a", 0, 0, 0], ["Ni", "2g", 0, 0.5, 0.6259], ["Rh", "1b", 0.5, 0.5, 0], ["Ga", "1c", 0.5, 0.5, 0.5], ["Ga", "1d", 0, 0, 0.5], ["Ga", "2g", 0, 0.5, 0.8686]], "relaxed_in": "r²SCAN", "before_relaxation": {"source": "a calculated one from the Alexandria database", "space_group": "P-4m2", "cell": {"a": 4.149, "c": 10.034}, "sites": [["Ca", "2g", 0, 0.5, 0.247], ["Ni", "1a", 0, 0, 0], ["Ni", "2g", 0, 0.5, 0.6288], ["Rh", "1b", 0.5, 0.5, 0], ["Ga", "1c", 0.5, 0.5, 0.5], ["Ga", "1d", 0, 0, 0.5], ["Ga", "2g", 0, 0.5, 0.8682]]}}, "values": {"formation_energy_eV_per_atom": -0.534, "energy_above_hull_meV_per_atom": 30, "cohesive_energy_eV_per_atom": 4.03, "band_gap_eV": 0.0, "states_at_fermi_level_per_eV_per_atom": 0.44, "unenhanced_sommerfeld_coefficient_mJ_per_K2_per_mol_of_atoms": 1.04, "density_g_per_cm3": 6.33, "volume_Å3_per_atom": 16.73, "magnetic_order": "none", "dimensions_of_bonding": 3, "is_polar": false, "nearest_neighbours_Å": {"Ni–Ga": 2.37, "Rh–Ga": 2.43, "Ca–Ga": 3.14}, "neighbours": {"Ca": "8 Ga (4 at 3.14 and 4 at 3.22 Å), 6 Ni at 3.18 Å and 2 Rh at 3.18 Å", "Ni1": "4 Ga at 2.43 Å, 4 Rh at 2.93 Å and 4 Ca at 3.18 Å [distorted cuboctahedron]", "Ni2": "5 Ga (1 at 2.37 and 4 at 2.41 Å) and 4 Ca at 3.18 Å", "Rh": "4 Ga at 2.43 Å, 4 Ni at 2.93 Å and 4 Ca at 3.18 Å [distorted cuboctahedron]", "Ga1 and Ga2": "4 Ni at 2.41 Å, 4 Ga at 2.93 Å and 4 Ca at 3.22 Å [distorted cuboctahedron]", "Ga3": "3 Ni (1 at 2.37 and 2 at 2.43 Å), 2 Rh at 2.43 Å and 4 Ca at 3.14 Å"}, "shortest_distances_of_other_pairs_Å": {"Ni–Ni": 3.82}, "lowest_mixture_of_other_formulas": [{"formula": "CaNi3Ga2", "space_group": "P6/mmm", "share_of_atoms": 0.6, "formation_energy_eV_per_atom": -0.461, "structure_is_from": "OQMD"}, {"formula": "CaRhGa2", "space_group": "Pnma", "share_of_atoms": 0.4, "formation_energy_eV_per_atom": -0.718, "structure_is_from": "OQMD"}], "energy_above_that_mixture_meV_per_atom": 30}, "notes_on_the_results": {"notes": ["No lower state came from starting with parallel or opposed spins."]}, "run_times": {"relaxation_and_ground_state": ["The learned potential PET-OMat, first guess at the structure, which DFT may not use (10 atoms): 14 s on 4 vCPUs (AMD EPYC).", "r²SCAN single point, 10 runs: from 13 s (10 atoms, 196 k-points, light settings) to 56 s (20 atoms, 98 k-points, spin-polarised, light settings) on 4 vCPUs (AMD EPYC), summing to 4.7 min.", "r²SCAN single point, 2 runs (20 atoms, 108 k-points, spin-polarised, light settings): 22 to 25 s each on 16 vCPUs (AMD EPYC).", "r²SCAN relaxation (10 atoms, 256 k-points, 5 steps): 11 s on 16 vCPUs (AMD EPYC).", "r²SCAN single point with band energies (10 atoms, 256 k-points, bands at 144 k-points): 17 s on 16 vCPUs (AMD EPYC).", "Together these used 40 vCPU-minutes."]}}